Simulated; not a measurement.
{"formula": "LiCa3OsO6", "space_group": "R-3c", "property": "relaxed structure and formation energy", "method": {"name": "r²SCAN", "program": "dft", "known_error": "On oxides and halides in our tests, it missed measured formation enthalpies by 0.07 eV per atom and volumes by 1% on average. Its competing phases and elements may have used any of our builds. Put on one zero, their energies agreed within 0.13 meV per atom in nine of ten, but about one magnetic run in fifty ended in another state."}, "notes": ["A learned potential took the relaxation's first steps, and DFT finished it. No distortion of lower symmetry was looked for, except any that an order of spins or orbitals brings, so the crystal may be unstable against one.", "The values with spin–orbit coupling rest on a further run, with no atom moved and the spins started along c. All the others leave it out.", "The hull is built from a list of measured and predicted phases of these elements, in the same method. Most of those were relaxed by a learned potential and then loosely by DFT, which in a few left the potential's cell as it was.", "In our tests the cohesive energies of 22 transition metals missed by 0.4 eV per atom on average, and a compound carries its elements' errors in proportion.", "The formation energy is relative to bcc Li, fcc Ca, hcp Os and O₂ molecules.", "Our list of phases has no other structure of this formula, so none was compared.", "With spin–orbit coupling a gap in r²SCAN is usually too narrow, so it needn't be nearer the real one than the gap without.", "The magnetic orders were compared without spin–orbit coupling, which is strong on Os, and can change which is lowest.", "r²SCAN can choose the wrong magnetic order, or give one to a crystal that really has none."], "caution": "Some of these results are doubtful; see the notes after them.", "values": {"formation_energy_eV_per_atom": -2.522, "energy_above_hull_meV_per_atom": 0, "cohesive_energy_eV_per_atom": 5.52, "band_gap_eV": 1.47, "gap_is_direct": true, "least_direct_gap_eV": 1.47, "density_g_per_cm3": 5.17, "volume_Å3_per_atom": 12.08, "magnetic_order": "antiferromagnetic", "kind_of_order_is_decided_in_this_method": true, "net_moment_μB_per_formula_unit": 0.0, "formation_energy_with_spin_orbit_eV_per_atom": -2.523, "band_gap_with_spin_orbit_eV": 1.19, "dimensions_of_bonding": 3, "is_polar": false, "nearest_neighbours_Å": {"Os–O": 1.96, "Li–O": 2.22, "Ca–O": 2.31}, "neighbours": {"Li": "6 O at 2.22 Å [distorted LiO₆ trigonal prism]", "Ca": "8 O at 2.31 to 2.75 Å", "Os": "6 O at 1.96 Å [OsO₆ octahedron]", "O": "1 Os at 1.96 Å, 1 Li at 2.22 Å and 4 Ca at 2.31 to 2.75 Å"}, "shortest_distances_of_other_pairs_Å": {"Li–Os": 2.69, "Ca–Os": 3.12, "Li–Ca": 3.28, "Ca–Ca": 3.49}, "lowest_mixture_of_other_formulas": [{"formula": "Ca4Os2O9", "space_group": "P2_1/c", "share_of_atoms": 0.455, "formation_energy_eV_per_atom": -2.38, "structure_is_by_analogy": true}, {"formula": "CaO", "space_group": "Fm-3m", "share_of_atoms": 0.303, "formation_energy_eV_per_atom": -3.219, "structure_is_from": "the Materials Project"}, {"formula": "Li3OsO4", "space_group": "P-1", "share_of_atoms": 0.242, "formation_energy_eV_per_atom": -1.806, "structure_is_from": "our own calculations"}], "energy_above_that_mixture_meV_per_atom": -27}, "measured": ["Measured at 290 K: a = 9.274 Å and c = 10.780 Å (Shi et al., Journal of the American Chemical Society, 2010; COD 4102563). The relaxed volume is 0.7% smaller. In the measured cell, the relaxed fractional coordinates put every atom within 0.02 Å of its measured place.", "Measured: volume 12.17 Å³/atom (290 K, diffraction)."], "structure": {"cell": {"a": 9.254, "c": 10.748}, "sites": [["Li", "6a", 0, 0, 0.25], ["Ca", "18e", 0.3542, 0, 0.25], ["Os", "6b", 0, 0, 0], ["O", "36f", 0.0288, 0.1847, 0.3937]], "relaxed_in": "r²SCAN", "before_relaxation": {"source": "a measured one from the Crystallography Open Database", "space_group": "R-3c", "cell": {"a": 9.274, "c": 10.78}, "sites": [["Li", "6a", 0, 0, 0.25], ["Ca", "18e", 0.3543, 0, 0.25], ["Os", "6b", 0, 0, 0], ["O", "36f", 0.0277, 0.1835, 0.3943]]}}, "notes_on_the_results": {"notes": ["Through its 6 O, Li shares faces with 2 Os, edges with 9 Ca, and corners with 6 Ca. Through its 8 O, Ca shares faces with 4 Ca and 2 Os, edges with 3 Li and 4 Ca, and corners with 2 Li, 4 Ca and 2 Os. Through its 6 O, Os shares faces with 2 Li and 6 Ca, and corners with 6 Ca.", "The relaxed crystal is itself among the listed phases, one from the Materials Project, and the Materials Project or the COD lists a sample in its space group.", "The band gap is direct, at the zone-boundary point k = (0.5, 0, 0.5). Here k is in the reciprocal axes of the conventional cell.", "Without a U, the gap in r²SCAN of a compound with moments on an open d shell can be several times too narrow."]}, "run_times": {"relaxation_and_ground_state": ["The learned potential PET-MAD, first guess at the structure, which DFT may not use (22 atoms): 15 s on 4 vCPUs (Intel Xeon).", "r²SCAN single point, 3 runs (22 atoms): from 10 s (108 k-points, light settings) to 17 s (100 k-points, spin-polarised, light settings) on 4 vCPUs (AMD EPYC), summing to 42 s.", "r²SCAN single point, 10 runs (spin-polarised): from 9 s (22 atoms, 108 k-points, light settings) to 28 s (44 atoms, 64 k-points, light settings) on 16 vCPUs (AMD EPYC), summing to 2.5 min.", "r²SCAN relaxation (22 atoms, 108 k-points, spin-polarised, 6 steps): 13 s on 16 vCPUs (AMD EPYC).", "r²SCAN single point with band energies, 3 runs (22 atoms, 175 k-points, spin-polarised): from 16 s (bands at 52 k-points) to 26 s (bands at 56 k-points) on 16 vCPUs (AMD EPYC), summing to 62 s.", "r²SCAN single point with band energies (22 atoms, 3×3×3 k-mesh, bands at 11 k-points, spin-polarised): 24 s on 4 vCPUs (AMD EPYC).", "r²SCAN+SOC single point with band energies, 2 runs (22 atoms, 3×3×3 k-mesh): 42 s (bands at 11 k-points) and 5.2 min (with a search for the band edges over many further k-points) on 16 vCPUs (AMD EPYC).", "Together these used 2.7 vCPU-hours."]}}